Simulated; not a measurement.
{"formula": "Mg5Sn3", "space_group": "Cmmm", "property": "orbital make-up of the electronic states", "method": {"name": "r²SCAN, with Löwdin's projections of the states", "program": "our DFT code", "known_error": "In our tests on 61 crystals, our DFT code and VASP agreed within 0.05 eV on a centre and 1 point on a share nine times in ten, but another choice of orbitals often changes a share by 10 to 60% of itself, and typically moves a centre by 0.1 eV, or by 0.3 for an early metal's d and 0.7 for a metal's p."}, "notes": ["Our DFT code projects the states on free atoms' orbitals, made orthogonal by Löwdin's method, and our own script averages over energy, so counts and shares are approximate.", "A shell's centre is the mean energy of the middle 80% of its filled states, over all its element's atoms, and its marks are the means around their 10% and 90% points. Its count includes its share of the bonds, so a formally empty shell has one too.", "Energies are from the Fermi level, and states are counted down to −17 eV. A shell may have gaps between its marks, so its centre is a mean and needn't be a level. Weight in a distant band can pull a mark far out, and the centre too.", "Densities of states are of both spins, and are converged to about 5%, except beside narrow peaks and in dips. Those at the Fermi level are averaged over about 0.1 eV, so beside a steep edge they take in its tail.", "The rest of the states lies in shells that aren't named, such as most elements' outer s, or in no orbital, as between the atoms. Most metals' empty p shells aren't projected on, so their neighbours' counts and shares take in part of that weight.", "These states are calculated without spin–orbit coupling, which would split Sn 5p.", "The remaining notes are on the crystal's structure and ground state.", "r²SCAN puts grey tin, the reference for Sn, about 0.1 eV per atom too far below white tin, the metal (against the real difference in Mehl et al., arXiv:2010.07168). So a metal's formation energy can be about 0.1 eV too high for each Sn atom, as our fit to measured intermetallics also finds, with a wide scatter. That changes its energy above the hull only where elemental Sn is a competing phase."], "structure": {"cell": {"a": 7.881, "b": 10.293, "c": 4.64}, "sites": [["Mg", "2a", 0, 0, 0], ["Mg", "4e", 0.25, 0.25, 0], ["Mg", "4h", 0.2929, 0, 0.5], ["Sn", "2b", 0.5, 0, 0], ["Sn", "4j", 0, 0.182, 0.5]], "relaxed_in": "r²SCAN", "starting_structure": "a calculated one from the Alexandria database"}, "values": {"filled_shells": {"Sn 5s": {"electrons_per_atom": 1.8, "centre_eV": -7.4, "lower_mark_eV": -9.0, "upper_mark_eV": -3.0}, "Sn 5p": {"electrons_per_atom": 4.0, "centre_eV": -2.52, "lower_mark_eV": -4.9, "upper_mark_eV": -0.6}}, "states_at_the_fermi_level_per_eV_per_atom": 0.31, "mean_states_per_eV_per_atom_in_ranges_from_the_fermi_level": {"−1.5 to 0 eV": 0.39, "−0.3 to 0 eV": 0.31, "0 to 0.3 eV": 0.26, "0 to 1.5 eV": 0.37}, "shares_at_the_fermi_level_percent": {"Sn 5p": 66, "Sn 5s": 3, "the rest": 31}, "states_at_the_fermi_level_per_eV_per_atom_of_its_element": {"Sn 5s": 0.028, "Sn 5p": 0.55}}, "ground_state": {"method": "r²SCAN", "program": "our DFT code", "energy_above_hull_meV_per_atom": 125, "magnetic_order": "none"}, "notes_on_the_results": {"notes": ["Within 1.5 eV of the Fermi level the density of states, per eV and atom and averaged over about 0.1 eV, is highest (0.50) at +1.00 eV. Within 1.5 eV of the Fermi level it is lowest (0.24) at +0.25 eV."]}, "run_times": {"this_property": ["Our DFT code, r²SCAN single point with density of states (8 atoms, 288 k-points, 1,694-point k-mesh for the density of states): 17 s on 16 vCPUs (AMD EPYC)."]}}